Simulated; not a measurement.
{"formula": "Sr2Pt7GaP3", "space_group": "I-4m2", "property": "orbital make-up of the electronic states", "method": {"name": "r²SCAN, with Löwdin's projections of the states", "program": "our DFT code", "known_error": "In our tests on 61 crystals, our DFT code and VASP agreed within 0.05 eV on a centre and 1 point on a share nine times in ten, but another choice of orbitals often changes a share by 10 to 60% of itself, and typically moves a centre by 0.1 eV, or by 0.3 for an early metal's d and 0.7 for a metal's p."}, "notes": ["Our DFT code projects the states on free atoms' orbitals, made orthogonal by Löwdin's method, and our own script averages over energy, so counts and shares are approximate.", "A shell's centre is the mean energy of the middle 80% of its filled states, over all its element's atoms, and its marks are the means around their 10% and 90% points. Its count includes its share of the bonds, so a formally empty shell has one too.", "Energies are from the Fermi level, and states are counted down to −12 eV, or −17 for Ga 4s, Ga 4p and P 3p. A shell may have gaps between its marks, so its centre is a mean and needn't be a level. Weight in a distant band can pull a mark far out, and the centre too.", "Densities of states are of both spins, and are converged to about 5%, except beside narrow peaks and in dips. Those at the Fermi level are averaged over about 0.1 eV, so beside a steep edge they take in its tail.", "The rest of the states lies in shells that aren't named, such as most elements' outer s, or in no orbital, as between the atoms. Most metals' empty p shells aren't projected on, so their neighbours' counts and shares take in part of that weight.", "The empty d shell of Sr is projected on for the shares, and not for the counts.", "The d shell of Sr is wide enough to take in part of the neighbours' states, so its weight at the Fermi level can be too high.", "These states are calculated without spin–orbit coupling, which would split Pt 5d."], "structure": {"cell": {"a": 4.086, "c": 27.154}, "sites": [["Sr", "4e", 0, 0, 0.3348], ["Pt", "2a", 0, 0, 0], ["Pt", "4e", 0, 0, 0.2062], ["Pt", "4f", 0, 0.5, 0.0698], ["Pt", "4f", 0, 0.5, 0.5719], ["Ga", "2b", 0, 0, 0.5], ["P", "2c", 0, 0.5, 0.25], ["P", "4e", 0, 0, 0.1196]], "relaxed_in": "r²SCAN", "starting_structure": "a calculated one, made by putting other elements into a structure from the Materials Project or the Crystallography Open Database and relaxing it with the learned potential PET-OMat"}, "values": {"filled_shells": {"Pt 5d": {"electrons_per_atom": 9.0, "centre_eV": -3.73, "lower_mark_eV": -6.2, "upper_mark_eV": -1.7}, "Ga 4s": {"electrons_per_atom": 1.3, "centre_eV": -7.27, "lower_mark_eV": -9.5, "upper_mark_eV": -1.4}, "Ga 4p": {"electrons_per_atom": 2.2, "centre_eV": -4.94, "lower_mark_eV": -7.7, "upper_mark_eV": -1.7}, "P 3p": {"electrons_per_atom": 3.8, "centre_eV": -4.66, "lower_mark_eV": -7.2, "upper_mark_eV": -0.8}}, "states_at_the_fermi_level_per_eV_per_atom": 0.34, "mean_states_per_eV_per_atom_in_ranges_from_the_fermi_level": {"−1.5 to 0 eV": 0.44, "−0.3 to 0 eV": 0.36, "0 to 0.3 eV": 0.4, "0 to 1.5 eV": 0.34}, "shares_at_the_fermi_level_percent": {"Pt 5d": 54, "P 3p": 23, "Sr 4d": 7, "Ga 4p": 3, "Ga 4s": 1, "the rest": 12}, "states_at_the_fermi_level_per_eV_per_atom_of_its_element": {"Sr 4d": 0.16, "Pt 5d": 0.34, "Ga 4s": 0.047, "Ga 4p": 0.11, "P 3p": 0.33}}, "ground_state": {"method": "r²SCAN", "program": "our DFT code", "energy_above_hull_meV_per_atom": 23, "magnetic_order": "none"}, "notes_on_the_results": {"notes": ["Within 1.5 eV of the Fermi level the density of states, per eV and atom and averaged over about 0.1 eV, is highest (0.75) at −1.35 eV. Within 1.5 eV of the Fermi level it is lowest (0.28) at +0.90 eV."]}, "run_times": {"this_property": ["Our DFT code, r²SCAN single point with density of states, 2 runs (13 atoms, 9×9×9 k-mesh, 16×16×16 k-mesh for the density of states): 92 to 95 s each on 16 vCPUs (AMD EPYC).", "Of these, the runs added for the analysis of the shells (methods run: r²SCAN) used 25 vCPU-minutes.", "Of these, the runs added for the analysis of the Fermi level (methods run: r²SCAN) used 25 vCPU-minutes.", "A calculation may also rest on runs that weren't added for it."]}}